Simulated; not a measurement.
{"formula": "TlICl4", "space_group": "Fddd", "property": "refractive index and optical absorption", "method": {"name": "r²SCAN+rVV10 by independent particles, moved to HSE06's gap, without excitons, local fields, phonons or spin–orbit coupling", "program": "dft", "known_error": "In our tests on 54 crystals with direct gaps over 1.2 eV, it missed the refractive index measured below the gap by 3% on average, while Abbe numbers were about a quarter too high, and absorption near the edge was often only half the measured."}, "notes": ["Local fields, which are strong in a molecule or a molecular ion, would lower the index most along its bonds, and can halve the birefringence. If p, d or f levels of Tl and I form a band edge, spin–orbit coupling mixes them, which can brighten a weak or forbidden transition, though not one that parity forbids, and can shrink the spread between polarisations.", "The onsets share the error of HSE06's gap. In our tests on 150 semiconductors to which it gave 1 to 4 eV, HSE06 missed the measured gap by 0.3 eV on average, and was up to about 1 eV too narrow in ionic ones.", "Coordinates of k are in the reciprocal axes of the conventional cell.", "The remaining notes are on the crystal's structure and ground state.", "The gap of a halide in r²SCAN+rVV10 is typically 25 to 35% too narrow, by our tests.", "With spin–orbit coupling a gap in r²SCAN+rVV10 is usually too narrow, so it needn't be nearer the real one than the gap without."], "values": {"refractive_index_at_long_wavelengths": 2.15, "electronic_permittivity": 4.63, "refractive_index_at_589_nm": 2.29, "refractive_index_at_589_nm_by_polarisation": {"along a": 2.46, "along b": 1.8, "along c": 2.53}, "birefringence_at_long_wavelengths": 0.594, "birefringence_at_589_nm": 0.731, "abbe_number": 11, "onset_of_direct_absorption_at_1_per_μm_eV": 3.07, "onset_above_band_gap_eV": 0.37, "onset_of_direct_absorption_at_10_per_μm_eV": 3.76, "direct_absorption_at_589_nm_per_μm": 0, "efficiency_of_an_ideal_solar_cell_0.5_μm_thick_by_direct_absorption_percent": 3.0}, "structure": {"origin_choice": 2, "cell": {"a": 8.964, "b": 12.413, "c": 13.624}, "sites": [["Tl", "8a", 0.125, 0.125, 0.125], ["I", "8b", 0.125, 0.125, 0.625], ["Cl", "32h", 0.0723, 0.3612, 0.0068]], "relaxed_in": "r²SCAN+rVV10", "starting_structure": "a calculated one from the Alexandria database"}, "ground_state": {"method": "r²SCAN+rVV10", "program": "dft", "energy_above_hull_meV_per_atom": 60, "magnetic_order": "none"}, "notes_on_the_results": {"notes": ["Every transition is moved up by 0.80 eV, which makes the least direct gap 3.07 eV, as in HSE06. The band gap in HSE06 is 2.70 eV, and without phonons nothing is absorbed between the two.", "The transition across r²SCAN+rVV10's least direct gap, at the zone-boundary point k = (0.5, 0.5, 0.5), is weak: its Kane energy 2|p|²/m is 0.08 eV, as a mean over polarisations (0.00 along a, 0.14 along b and 0.09 along c). The first transition at that point whose mean Kane energy is 1 eV or more lies 1.06 eV higher.", "Some polarisation reaches 1 per μm at 3.07 eV, and at 3.34 eV all of them do, a spread of 0.27 eV. By axis, it is first reached at 3.34 eV along a, 3.07 eV along b and 3.07 eV along c.", "Up to 10 eV, the mean ε₂, smoothed by 0.1 eV, has peaks of 11 at 4.1 eV and 5.1 at 7.5 eV.", "Sunlight (AM1.5G) offers 4.0 mA/cm² above the band gap of 2.70 eV, of which a film 500 nm thick on a mirror, with no reflection at its front, absorbs 1.4 by direct transitions. With only the radiative loss of a perfect absorber with that gap, a film's efficiency would be 3.0%. With so indirect a gap a real film also absorbs with a phonon's help, as silicon does, and could be far more efficient.", "Spin–orbit coupling, which is left out, narrows the band gap by 0.12 eV, but hardly changes the least direct one."]}, "run_times": {"this_property": ["HSE06 single point with band energies (12 atoms, 3×3×3 k-mesh, bands at 5 k-points): 15 s on 16 vCPUs (AMD EPYC).", "r²SCAN+rVV10 single point with independent-particle optics (12 atoms, 45 k-points, 124 bands, k·p interpolation between the k-points): 50 s on 4 vCPUs (Intel Xeon).", "r²SCAN+rVV10 single point with independent-particle optics (12 atoms, 45 k-points, 1 k-point for the optics, 24 empty bands): 30 s on 4 vCPUs (Intel Xeon).", "Together these used 9.3 vCPU-minutes."]}}